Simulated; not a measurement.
{"formula": "Ni9RuAl2", "space_group": "P4/mmm", "property": "Bader charges", "method": {"name": "r²SCAN, with Bader's analysis of the density", "program": "our DFT code", "known_error": "In our tests on over 100 crystals, our DFT code's and VASP's mean charges of an element differed by 0.01 e in the median, and by about 0.3 e at most, in perchlorates, where our DFT code's match a calculation with all the electrons."}, "notes": ["Sites are numbered by element in the order of the structure's list, and are given only where an element's atoms differ by 0.05 e or more.", "A Bader charge is not an oxidation state: in a salt it's usually smaller, and in an alloy it also counts how the atoms share the space.", "Our own script averages the atoms' charges, and gives any maximum of the density on a bond between two like atoms of a non-metal or metalloid to those atoms.", "Electrons between the atoms, as in an electride, count as an atom's unless the density has a maximum there.", "The remaining notes are on the crystal's structure and ground state.", "r²SCAN can give a metal moments that are too large, or that the real one lacks, and can choose the wrong order."], "caution": "The crystal's structure or ground state is in some doubt; see the notes after the results.", "values": {"mean_charges_e": {"Ni": -0.45, "Ru": -0.03, "Al": 2.02}, "charges_of_unlike_sites_e": {"Ni1": 0.0, "Ni2": -0.73, "Ni3": -0.64, "Ni4": -0.32}, "mean_basin_volumes_Å3": {"Ni": 12.2, "Ru": 14.0, "Al": 5.1}}, "structure": {"cell": {"a": 3.558, "c": 10.596}, "sites": [["Ni", "1a", 0, 0, 0], ["Ni", "2e", 0, 0.5, 0.5], ["Ni", "2g", 0, 0, 0.3347], ["Ni", "4i", 0, 0.5, 0.1691], ["Ru", "1c", 0.5, 0.5, 0], ["Al", "2h", 0.5, 0.5, 0.3369]], "relaxed_in": "r²SCAN", "starting_structure": "a calculated one, made by putting other elements into a structure from the Materials Project or the Crystallography Open Database and relaxing it with the learned potential PET-OMat"}, "ground_state": {"method": "r²SCAN", "program": "our DFT code", "energy_above_hull_meV_per_atom": 36, "magnetic_order": "ferromagnetic"}, "notes_on_the_results": {"notes": ["The remaining notes are on the crystal's structure and ground state.", "The ground state leaves out spin–orbit coupling, which is strong on Ru, and can change or remove the moments, and with them the order and any gap."]}, "run_times": {"this_property": ["Our DFT code, r²SCAN single point with Bader charges (12 atoms, 784 k-points, spin-polarised): 44 s on 16 vCPUs (AMD EPYC)."]}}